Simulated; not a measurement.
{"title": "Selective deposition: binding and first reactions of BuSH [butanethiol] on hydroxylated wurtzite ZnO(0001), with 5.6 bridging OH per nm²", "notation": "A star marks what is bound to the surface.", "series": [{"series": "Selective deposition: BuSH [butanethiol] on each surface", "what_changes": "the surface"}, {"series": "Selective deposition: each inhibitor on hydroxylated wurtzite ZnO(0001), with 5.6 bridging OH per nm²", "what_changes": "the inhibitor"}], "method": {"slab": "The slab was cut from the bulk crystal, with 4 bilayers, of which the lowest 2 are held. It has one OH for every two top Zn, at places that were sought with the learned potential PET-MAD and ranked in r²SCAN+rVV10. Its back has H on half of the O, which fills its bands. For this record DFT relaxed all but the 54 held atoms of the slab's 114 (Zn₄₈H₁₂O₅₄), in a periodic cell of 11.17 by 11.17 Å at 120° (1.08 nm²) that is 32.5 Å high.", "dft": "Plane-wave PAW DFT, with a cutoff of 540 eV (around which the plane waves fade out), the Γ point alone, Gaussian smearing of 0.01 eV and a dipole correction. Each gas is one molecule in a box, at the same cutoff. Structures were converged on r²SCAN+rVV10's own forces, to 0.03 eV/Å unless a doubt says otherwise, by our optimiser, in which a learned potential only chooses the next point. Each energy is then a single point with a search for lower electronic states, magnetic ones included. The values in HSE06-D3(BJ), optB88-vdW, rev-vdW-DF2 and ωB97M-V are such single points on r²SCAN+rVV10's structures, and not those methods' own minima or saddles.", "search_for_poses": "Poses of the whole molecule were proposed by the learned potential PET-MAD-S 1.6.0 and another learned potential, from 240 starts and by brief heating. DFT relaxed 7 of the lowest. The bound state is the lowest that stayed whole, of those and of the reactions' own starts, and a lower one may exist.", "search_for_reactions": "The sorts of reaction were chosen by rule, from the molecule's groups and the face's sites. Each was searched with the potential PET-MAD (PET-MAD-S 1.6, learned from r²SCAN without spin), with D3(BJ) added, from many docked starts at a few sites of each kind and from the lowest poses, by climbing from half-made bonds and by driving them. A second search with a learned potential proposed further paths. DFT followed the likeliest paths of the likeliest sorts, going by their tops and by how firmly their products are held. A product is its own path's, and a lower one may lie at another site. No barrier was searched for between the gas, the bound state and a path's own start. A lower path, or another reaction altogether, may exist.", "states": "All of these are r²SCAN+rVV10's, unless a key names another method. An atom's number is its place in the cell, and a bonded neighbour is any atom within about 1.3 times the sum of the covalent radii, which at a saddle can be a mere contact. Energies count from the surface before the step, with any arriving gas far away. An imaginary wavenumber is from DFT's curvature along a direction that the optimiser's model gave, so its size is a lower limit. A slab's gap and edges are those of the whole thin slab at its k-points, surface states and underside included, so they aren't the material's own. Where a molecule has no bound empty level, its LUMO is a state of its box. The dipole is the whole cell's, and is positive where its positive end is on top. Positions are those of the molecule and the atoms that hold it, with the vacuum along +z."}, "known_errors": ["This method's transition states missed our check against measurements: r²SCAN+rVV10 put 18 of 19, mostly of small molecules on silicon and metals, lower against the gas than experiments do, and was off by 0.38 eV on average (76% of their mean size, or 3.7 decades in a rate at 250 °C), and rev-vdW-DF2 by 0.30 eV (59%). A second check judged r²SCAN+rVV10's mean errors by pass marks that we fixed beforehand. Its measurements are mostly of small molecules, and its desorptions mostly of weakly bound ones, near 200 K. The 55 free-energy barriers to desorption from metals were 22% off, mostly too high, which passes, but is no better than guessing one value for all (rev-vdW-DF2 was 30% off, mostly too low, and misses). Without Au and Ag r²SCAN+rVV10's error is 32%, which would miss. The 31 on bare oxides and graphite were 18% off, which passes (rev-vdW-DF2 was 29% off, and misses). The 20 prefactors of desorption were 1.5 decades off, mostly too high, which only just passes, but is no better than guessing one value for all. The 16 free-energy barriers to a first reaction on metals were 26% off, mostly too low, which misses (rev-vdW-DF2 was 26% off, mostly too low, and misses). The 14 free-energy barriers to a layer's decomposition on metals were 51% off, mostly too high, which misses, and is no better than guessing one value for all (rev-vdW-DF2 was 50% off, and misses). The worst was four times too high, in a perfect layer that left its fragments no free site, and 3 more layers gave no value. The 10 chances that a precursor reacts at a collision were 4.2 decades off, too high in 8, which misses, and is no better than guessing one value for all (rev-vdW-DF2 was 4.0 decades off, too high in 8, and misses). About half of those references are our estimates from the dose that saturates a face, whereas the calculation is for its best site. The 12 chances that H₂ or CH₄ reacts at a collision with a metal were 1.6 decades off, too high in 12, which passes (rev-vdW-DF2 was 1.0 decades off, too high in 10, and passes). The 43 full layers' densities were 27% off, which misses. On metals the outcome was right for 42 of 43 molecules that react on heating, and 18 of 27 that leave whole, which misses. Another 5 of its slowest cases hadn't ended. No rate was checked for a precursor of Mo, Ru or Hf, on a native oxide, or for any precursor on a layer.", "In r²SCAN+rVV10, 39 bound states moved by 0.02 eV on average (1% of the binding), and by 0.2 eV at most. The tops of 34 fastest reactions moved by 0.11 eV (11% of the barrier): four were lower by 0.1 to 0.5 eV, and three were higher, the worst by 0.8 and 1.2 eV. Once a slower reaction's top fell by 0.5 eV, which made it the fastest. Both searches share their potentials and their rules for sites, so they can miss the same path.", "Outside the rates, energies are electronic ones, extrapolated to no smearing, with no zero-point, thermal or entropy terms and no spin–orbit coupling. They hold for this slab and coverage, and the slab's size wasn't varied for this case.", "The face is one ideal slab, without steps, defects or impurities other than any that its description names, and it carries one such molecule in each cell.", "These are calculated steps on ideal slabs, and no forecast of whether or where a film grows, even where the methods agree. A rule that we built on such steps called 22 of 50 published cases of selective deposition rightly (44%), where always saying “no selectivity” gets 25."], "doubts": ["The slab is undoped, so the field of the crystal's spontaneous polarisation isn't screened by carriers.", "Some of these results are doubtful; see the notes after them."], "binding": {"value": {"quantity": "adsorption energy, which is negative where it binds. With its sign turned it's the barrier to desorption, if none lies in the way of adsorption", "eV": {"r²SCAN+rVV10": -0.95, "HSE06-D3(BJ)": -0.9, "optB88-vdW": -0.86, "rev-vdW-DF2": -0.64, "ωB97M-V": -0.86}, "agreement": "The slab's 5 methods with dispersion agree on the sign, and span 0.31 eV, or 33% of r²SCAN+rVV10's value."}, "relaxed_poses_above_the_lowest_in_r²SCAN+rVV10_eV": "0.00 (it reacted), 0.01 (it reacted), 0.18 (it reacted), 1.09, 1.16, 1.18, 1.23. These are the relaxations' own energies, before any search for a lower magnetic state.", "held_by": "1 bond between its S and the face's Zn", "shortest_distances_Å": {"its S to the face's Zn": 2.54}, "states": {"the surface alone": {"bonded_neighbours_Å": {"Zn95": "O88 1.98, O81 2.05, O83 2.05, O103 2.20, O107 2.21", "Zn99": "O87 1.94, O90 1.94, O81 1.95, O105 2.09"}, "bader_charges_e": {"Zn95": 1.34, "Zn99": 1.29}, "gap_eV": {"r²SCAN+rVV10": 1.57, "HSE06-D3(BJ)": 2.86}, "band_edges_from_the_vacuum_eV": {"r²SCAN+rVV10": {"highest_filled": -4.23, "lowest_empty": -2.67}, "HSE06-D3(BJ)": {"highest_filled": -4.99, "lowest_empty": -2.13}}, "dipole_e_Å": 0.35}, "the free molecule": {"bonded_neighbours_Å": {"S119": "H129 1.34, C118 1.82", "H125": "C117 1.09"}, "bader_charges_e": {"S119": 0.0, "H125": -0.01}, "homo_lumo_gap_eV": {"r²SCAN+rVV10": 5.37, "HSE06-D3(BJ)": 5.76}}, "the bound molecule": {"bonded_neighbours_Å": {"Zn95": "O88 1.97, O83 2.04, O81 2.05, O107 2.11, O103 2.21", "Zn99": "O81 1.91, O90 1.92, O87 1.97, S119 2.54", "S119": "H129 1.35, C118 1.83, Zn99 2.54", "H125": "C117 1.10"}, "bader_charges_e": {"Zn95": 1.34, "Zn99": 1.23, "S119": -0.02, "H125": 0.0, "sum over the atoms from the gas": 0.05}, "gap_eV": {"r²SCAN+rVV10": 1.61, "HSE06-D3(BJ)": 2.91}, "dipole_e_Å": 0.45}}, "vibrations": {"method": "r²SCAN+rVV10, harmonic, with imaginary wavenumbers written as negative", "moving_atoms": "C4H10S", "zero_point_energy_less_the_reactants_eV": 0.03, "wavenumbers_per_cm": [3096, 3086, 3078, 3031, 3021, 3021, 3009, 2988, 2965, 2626, 1499, 1491, 1473, 1469, 1450, 1394, 1365, 1358, 1301, 1299, 1246, 1207, 1122, 1088, 1069, 991, 925, 897, 817, 787, 756, 706, 468, 435, 299, 266, 217, 176, 149, 117, 71, 67, 50, 45, 41]}, "positions_Å": "O81 -3.75 3.14 14.85; O83 -3.85 0.07 14.83; O87 -0.89 1.54 14.85; O88 -6.74 1.67 14.70; O90 -0.89 4.75 14.72; Zn95 -4.96 1.64 15.54; Zn99 -1.88 3.19 15.25; O103 -5.73 -0.04 16.74; O107 -5.63 3.22 16.77; C115 -1.72 -1.27 19.40; C116 -2.39 -0.74 18.15; C117 -2.56 0.78 18.13; C118 -1.23 1.53 18.14; S119 -1.53 3.29 17.76; H120 -1.70 -2.37 19.39; H121 -0.68 -0.93 19.48; H122 -2.24 -0.95 20.31; H123 -3.38 -1.19 18.03; H124 -1.81 -1.05 17.27; H125 -3.12 1.05 17.22; H126 -3.18 1.11 18.97; H127 -0.57 1.12 17.38; H128 -0.74 1.47 19.11; H129 -0.25 3.69 17.67"}, "reactions": [{"sort": "condensation of its S–H with the face's O–H group", "equation": "OH* + BuSH → SBu* + H₂O", "reacting_bonds": {"where_the_path's_search_began": "at a Zn atom bonded to four O, beside an OH bonded to three Zn", "bonds_to_form": ["H129–O108", "Zn99–S119"], "bonds_to_break": ["S119–H129"], "bonds_free_to_break_or_stay": ["Zn91–O108", "Zn96–O108", "Zn101–O108"]}, "outcome": "No barrier was found along this path. DFT followed it downhill to the reacted state. It starts 0.04 eV above the reactants apart, with the gas's nearest atom 2.5 Å from one of the surface's. The product has a lower form, which a learned potential found and DFT relaxed, and the way to it wasn't calculated.", "values": [{"quantity": "reaction energy with all the products on the surface, from the reactants apart", "eV": {"r²SCAN+rVV10": -2.04, "HSE06-D3(BJ)": -2.19, "optB88-vdW": -1.94, "rev-vdW-DF2": -1.78, "ωB97M-V": -1.93}, "agreement": "The slab's 5 methods with dispersion agree on the sign, and span 0.41 eV, or 20% of r²SCAN+rVV10's value."}, {"quantity": "reaction energy with the by-product in the gas, from the reactants apart", "eV": {"r²SCAN+rVV10": -0.77, "HSE06-D3(BJ)": -0.95, "optB88-vdW": -0.72, "rev-vdW-DF2": -0.61, "ωB97M-V": -0.75}, "agreement": "The slab's 5 methods with dispersion agree on the sign, and span 0.34 eV, or 44% of r²SCAN+rVV10's value."}, {"quantity": "the same, with the product in its settled form", "eV": {"r²SCAN+rVV10": -0.98, "HSE06-D3(BJ)": -1.18, "optB88-vdW": -0.94, "rev-vdW-DF2": -0.83, "ωB97M-V": -0.95}, "agreement": "The slab's 5 methods with dispersion agree on the sign, and span 0.35 eV, or 36% of r²SCAN+rVV10's value."}, {"quantity": "desorption energy of the by-product, which includes the surface's relaxation afterwards, with no barrier searched for", "eV": {"r²SCAN+rVV10": 1.27, "HSE06-D3(BJ)": 1.24, "optB88-vdW": 1.22, "rev-vdW-DF2": 1.18, "ωB97M-V": 1.18}, "agreement": "The slab's 5 methods with dispersion agree on the sign, and span 0.09 eV, or 7% of r²SCAN+rVV10's value."}], "states": [{"state": "the path's start", "is": "no minimum, but the point from which DFT's free relaxation began, as the potential's search placed it", "energy_eV": 0.04, "lengths_Å": {"H129–O108": 2.47, "Zn99–S119": 5.4, "S119–H129": 1.35, "Zn91–O108": 1.89, "Zn96–O108": 3.68, "Zn101–O108": 3.45}, "other_bonds_since_the_reactants": "Zn98–O105 and Zn100–O105 formed, and Zn91–O105 and Zn99–O105 parted"}, {"state": "the path's end", "is": "a minimum", "energy_eV": -2.04, "lengths_Å": {"H129–O108": 0.99, "Zn99–S119": 2.29, "S119–H129": 2.19, "Zn91–O108": 2.06, "Zn96–O108": 4.34, "Zn101–O108": 4.35}, "bonded_neighbours_Å": {"Zn91": "O82 1.93, O87 1.96, O79 1.99, O108 2.06", "Zn96": "O84 1.98, O79 1.98, O89 1.98, O104 2.06", "Zn99": "O81 1.97, O90 1.98, O87 2.01, S119 2.29", "Zn101": "O83 1.88, O89 1.90, O87 1.90", "O108": "H129 0.99, H114 1.01, Zn91 2.06", "S119": "C118 1.83, Zn99 2.29", "H129": "O108 0.99"}, "bader_charges_e": {"Zn91": 1.3, "Zn96": 1.31, "Zn99": 1.18, "Zn101": 1.24, "O108": -1.26, "S119": -0.55, "H129": 0.59}, "gap_eV": {"r²SCAN+rVV10": 1.61, "HSE06-D3(BJ)": 2.62}, "dipole_e_Å": -0.11, "other_bonds_since_the_reactants": "Zn100–O105 formed, and Zn91–O105 and Zn99–O105 parted"}, {"state": "the surface after the step", "is": "a minimum", "lengths_Å": {"Zn99–S119": 2.27}, "bonded_neighbours_Å": {"Zn91": "O82 1.88, O87 1.91, O79 1.94", "Zn96": "O84 1.97, O89 1.97, O79 2.01, O104 2.04", "Zn99": "O81 1.97, O90 1.98, O87 2.04, S119 2.27", "Zn101": "O83 1.89, O89 1.89, O87 1.91", "S119": "C118 1.83, Zn99 2.27"}, "bader_charges_e": {"Zn91": 1.25, "Zn96": 1.31, "Zn99": 1.18, "Zn101": 1.25, "S119": -0.56}, "gap_eV": {"r²SCAN+rVV10": 1.28, "HSE06-D3(BJ)": 2.19}, "band_edges_from_the_vacuum_eV": {"r²SCAN+rVV10": {"highest_filled": -4.59, "lowest_empty": -3.32}, "HSE06-D3(BJ)": {"highest_filled": -5.07, "lowest_empty": -2.88}}, "dipole_e_Å": -0.08, "other_bonds_since_the_reactants": "Zn98–O105 and Zn100–O105 formed, and Zn91–O105 and Zn99–O105 parted"}, {"state": "the leaving gas", "is": "a molecule of H₂O", "lengths_Å": {"H129–O108": 0.96}, "bonded_neighbours_Å": {"O108": "H129 0.96, H114 0.96", "H129": "O108 0.96"}, "bader_charges_e": {"O108": -1.13, "H129": 0.57}, "homo_lumo_gap_eV": {"r²SCAN+rVV10": 7.22, "HSE06-D3(BJ)": 7.97}}, {"state": "the settled product", "bonded_neighbours_Å": {"Zn91": "O82 1.95, O87 1.98, O79 2.00, S119 2.43", "Zn96": "O89 1.98, O104 2.00, O84 2.01, O79 2.01", "Zn99": "O81 1.95, O90 1.96, O87 1.98, S119 2.42", "Zn101": "O89 1.88, O83 1.89, O87 1.90", "S119": "C118 1.83, Zn99 2.42, Zn91 2.43"}, "bader_charges_e": {"Zn91": 1.21, "Zn96": 1.31, "Zn99": 1.21, "Zn101": 1.25, "S119": -0.54}, "gap_eV": {"r²SCAN+rVV10": 1.65, "HSE06-D3(BJ)": 2.9}, "dipole_e_Å": 0.1}], "positions_Å": {"the surface after the step": "O79 1.75 -0.14 15.00; O81 -3.78 3.14 14.87; O82 1.76 3.21 14.86; O83 -3.92 0.05 14.86; O84 1.94 -3.39 14.87; O87 -1.03 1.55 14.76; O89 -1.03 -1.63 14.76; O90 -0.87 4.68 14.70; Zn91 0.85 1.58 15.08; Zn96 0.81 -1.87 15.41; Zn99 -1.93 3.22 15.52; Zn101 -2.04 -0.05 15.01; O104 -0.04 -3.18 16.72; C115 -2.86 -1.57 18.45; C116 -3.06 -0.15 18.96; C117 -2.28 0.87 18.14; C118 -2.51 2.31 18.59; S119 -1.49 3.55 17.72; H120 -3.21 -1.67 17.41; H121 -1.81 -1.85 18.47; H122 -3.42 -2.30 19.04; H123 -2.75 -0.09 20.01; H124 -4.12 0.11 18.93; H125 -1.21 0.64 18.16; H126 -2.60 0.79 17.09; H127 -2.27 2.40 19.66; H128 -3.56 2.56 18.47"}}, {"sort": "scission of its S–H bond", "equation": "BuSH → SBu* + H*, by S–H scission", "reacting_bonds": {"where_the_path's_search_began": "with the molecule's H brought to an OH bonded to three Zn, and its S to a Zn atom bonded to four O", "bonds_to_form": ["H129–O108", "S119–Zn99"], "bonds_to_break": ["S119–H129"]}, "outcome": "No barrier was found along this path. DFT followed it downhill to the reacted state. It starts 0.03 eV above the reactants apart, with the gas's nearest atom 2.4 Å from one of the surface's.", "doubts": ["Some of these results are doubtful; see the notes after them."], "values": [{"quantity": "reaction energy with all the products on the surface, from the reactants apart", "eV": {"r²SCAN+rVV10": -2.05, "HSE06-D3(BJ)": -2.19, "optB88-vdW": -1.94, "rev-vdW-DF2": -1.78, "ωB97M-V": -1.94}, "agreement": "The slab's 5 methods with dispersion agree on the sign, and span 0.41 eV, or 20% of r²SCAN+rVV10's value."}], "states": [{"state": "the path's end", "is": "a minimum", "energy_eV": -2.05, "lengths_Å": {"H129–O108": 0.99, "S119–Zn99": 2.29, "S119–H129": 2.18}, "bonded_neighbours_Å": {"Zn99": "O81 1.97, O90 1.98, O87 2.01, S119 2.29", "O108": "H129 0.99, H114 1.01, Zn91 2.06", "S119": "C118 1.83, Zn99 2.29", "H129": "O108 0.99"}, "bader_charges_e": {"Zn99": 1.18, "O108": -1.26, "S119": -0.55, "H129": 0.59, "sum over the atoms from the gas": 0.01}, "gap_eV": {"r²SCAN+rVV10": 1.61, "HSE06-D3(BJ)": 2.63}, "dipole_e_Å": -0.09, "other_bonds_since_the_reactants": "Zn100–O105 formed, and Zn91–O105, Zn96–O108, Zn99–O105 and Zn101–O108 parted"}], "notes_on_the_results": {"doubts": ["By the path's start, Zn98–O105 and Zn100–O105 formed too. The energies include that."]}}], "rates": {"about": "Rates are by transition-state theory, from each named method's energies on r²SCAN+rVV10's structures, with a value for each temperature. The spread is the range of the methods' logarithms. rev-vdW-DF2 and optB88-vdW are close kin, so their agreement shows little. Gases are ideal, with their translation, rigid rotation, symmetry number and spin. Calculated vibrations are r²SCAN+rVV10's harmonic ones, of the whole molecule and of the surface's light atoms that it engages. A small imaginary one counts as real, and any under 50 cm⁻¹ is raised to that. Estimated vibrations come from a rule of ours, which turns a gas's rigid motions into soft vibrations and is fitted to calculated ones, so their prefactors are only typical ones. On 919 calculated states, most of them outside that fit, it misses the free energy's thermal part by 12% on average (about 13-fold in a rate at 280 °C), and by far more with bulky ligands, so it's shifted to match a like calculated state where there is one. Every site is taken to cover 0.2 nm², to match the calculated one, to ignore its neighbours and to trap each molecule that strikes it while it's empty. Desorption follows from that by detailed balance. “At once” marks a constant over kT/h, about 10¹³ s⁻¹, where this theory fails and no spread is given. A reaction's rate is how fast an unreacted site is converted for good, if that were its only reaction. A product can fall back until its by-product leaves, or until a further step uses it up, which is assumed to take a second. Only the time that a site spends unreacted is counted, so a rate can exceed that step's. A reaction with no barrier, whose product lies below the bound molecule, is taken straight from the gas, with no wait as that molecule, so its rate is an upper limit. The rate includes the wait for a molecule, so it can't exceed the collisions, and methods that all reach that limit may still differ on the barrier. Tunnelling, other conformers and a weakly bound molecule's free gliding are left out, so the spread isn't the whole error. These are single steps on an ideal face, and not rates of growth.", "celsius": [150, 250, 350, 450], "gas_pressure_Pa": 10, "log10_collisions_with_a_site_per_second": [4.4, 4.4, 4.3, 4.3], "the_whole_molecule": {"vibrations": "calculated", "entropy_of_adsorption_J_per_mol_K_at_250_C_and_1_bar": -175, "desorption": {"log10_prefactor_per_second_at_250_C": 17.3, "arrhenius_activation_energy_eV_at_250_C": {"r²SCAN+rVV10": 0.85, "rev-vdW-DF2": 0.54, "optB88-vdW": 0.76, "HSE06-D3(BJ)": 0.8, "ωB97M-V": 0.76}, "log10_rate_constant_per_second": {"r²SCAN+rVV10": [7.1, 9.1, 10.4, 11.3], "rev-vdW-DF2": [10.8, 12.1, 12.9, "at once"], "optB88-vdW": [8.3, 10.0, 11.2, 12.0], "HSE06-D3(BJ)": [7.7, 9.6, 10.8, 11.7], "ωB97M-V": [8.2, 10.0, 11.1, 11.9], "spread": [3.7, 3.0, 2.5, null]}}, "log10_share_of_sites_taken_if_it_did_not_react": {"r²SCAN+rVV10": [-2.7, -4.7, -6.0, -7.0], "rev-vdW-DF2": [-6.4, -7.7, -8.6, -9.2], "optB88-vdW": [-3.8, -5.6, -6.8, -7.7], "HSE06-D3(BJ)": [-3.3, -5.2, -6.5, -7.3], "ωB97M-V": [-3.8, -5.6, -6.8, -7.6], "spread": [3.7, 3.0, 2.6, 2.2]}}, "reactions": [{"equation": "OH* + BuSH → SBu* + H₂O", "note": "No barrier was found on the path to its product, so its rate is an upper limit.", "vibrations": "calculated and estimated", "desorption_of_its_by_product": {"log10_prefactor_per_second_at_250_C": 15.8, "arrhenius_activation_energy_eV_at_250_C": {"r²SCAN+rVV10": 1.11, "rev-vdW-DF2": 1.01, "optB88-vdW": 1.06, "HSE06-D3(BJ)": 1.08, "ωB97M-V": 1.01}, "log10_rate_constant_per_second": {"r²SCAN+rVV10": [2.6, 5.1, 6.8, 8.1], "rev-vdW-DF2": [3.7, 6.1, 7.6, 8.7], "optB88-vdW": [3.2, 5.6, 7.3, 8.4], "HSE06-D3(BJ)": [3.0, 5.4, 7.1, 8.3], "ωB97M-V": [3.8, 6.1, 7.6, 8.7], "spread": [1.2, 1.0, 0.8, 0.6]}}, "log10_chance_that_a_colliding_molecule_reacts_before_it_leaves": {"r²SCAN+rVV10": [0.0, 0.0, 0.0, 0.0], "rev-vdW-DF2": [0.0, 0.0, 0.0, 0.0], "optB88-vdW": [0.0, 0.0, 0.0, 0.0], "HSE06-D3(BJ)": [0.0, 0.0, 0.0, 0.0], "ωB97M-V": [0.0, 0.0, 0.0, 0.0], "spread": [0.0, 0.0, 0.0, 0.0]}, "log10_rate_per_site_per_second_if_it_were_the_only_reaction": {"r²SCAN+rVV10": [4.4, 4.4, 4.3, 4.3], "rev-vdW-DF2": [4.4, 4.4, 4.3, 4.3], "optB88-vdW": [4.4, 4.4, 4.3, 4.3], "HSE06-D3(BJ)": [4.4, 4.4, 4.3, 4.3], "ωB97M-V": [4.4, 4.4, 4.3, 4.3], "spread": [0.0, 0.0, 0.0, 0.0]}}, {"equation": "BuSH → SBu* + H*, by S–H scission", "note": "No barrier was found on the path to its product. By r²SCAN+rVV10 at 350 °C its product mostly falls back, so its rate rests on the assumed further step, and would be higher if that is quicker.", "vibrations": "calculated", "log10_rate_per_site_per_second_if_it_were_the_only_reaction": {"r²SCAN+rVV10": [4.4, 4.2, 1.6, -0.6], "rev-vdW-DF2": [4.4, 2.0, -0.6, -2.4], "optB88-vdW": [4.4, 3.4, 0.7, -1.3], "HSE06-D3(BJ)": [4.4, 4.4, 2.7, 0.4], "ωB97M-V": [4.4, 3.4, 0.7, -1.3], "spread": [0.0, 2.4, 3.3, 2.8]}}]}, "notes_on_the_results": {"doubts": ["The face has rearranged under the bound molecule, in that 4 of its Zn–O bonds parted. The binding includes that, and no barrier to it was searched for."]}, "run_times": ["placing of the adsorbate's starts, by geometry alone: 4 s on 4 vCPUs (AMD EPYC).", "relaxations with a learned potential, and not DFT, 2 runs (129 atoms): 3 to 34 s each on one shared H100.", "anneals by molecular dynamics, and relaxations with a learned potential, and not DFT, 3 runs (126 to 129 atoms): 43 to 58 s each on one shared H100.", "search for poses with the learned potential PET-MAD-S 1.6.0 and D3 (129 atoms): 1,027 s on 16 vCPUs (Intel Xeon).", "r²SCAN+rVV10 relaxation, with the learned potential PET-MAD choosing the steps, 13 runs (114 to 129 atoms): 35 to 524 s each on 16 vCPUs (AMD EPYC, Intel Xeon).", "r²SCAN+rVV10 single point, with a search for lower electronic states, 12 runs (114 to 129 atoms): 44 to 200 s each on 16 vCPUs (AMD EPYC, Intel Xeon).", "r²SCAN+rVV10 relaxation of a molecule in the DFT code, with the learned potential PET-MAD choosing the steps, 2 runs (3 to 15 atoms): 24 to 25 s each on 8 vCPUs (AMD EPYC).", "r²SCAN+rVV10 single point of a molecule in the DFT code, with a search for lower electronic states, 2 runs (3 to 15 atoms): 36 to 38 s each on 8 vCPUs (AMD EPYC, Intel Xeon).", "search for the step's paths with the learned potential PET-MAD and D3(BJ), 2 runs (129 atoms): 4,426 to 5,055 s each on 16 vCPUs (AMD EPYC, Intel Xeon).", "first guesses at the step's saddles with the learned potential PET-MAD and D3(BJ), 2 runs (129 atoms): 437 to 509 s each on 16 vCPUs (AMD EPYC).", "searches for saddles and their ends with a learned potential, and not DFT, 6 runs (129 atoms): 33 to 459 s each on one shared H100.", "turning groups about their bonds, with no energies, 2 runs: 2 to 3 s each on 4 vCPUs (AMD EPYC).", "checks of the proposed structures with the learned potential PET-MAD and D3(BJ), 2 runs (129 atoms): 326 to 485 s each on 8 vCPUs (AMD EPYC).", "r²SCAN+rVV10 search for saddles and their ends in the DFT code, with the learned potential PET-MAD choosing the steps, 2 runs (129 atoms): 325 to 404 s each on 32 vCPUs (Intel Xeon).", "rev-vdW-DF2 single point of a molecule in the DFT code, with a search for lower electronic states, 2 runs (3 to 15 atoms): 18 to 30 s each on 8 vCPUs (AMD EPYC, Intel Xeon).", "optB88-vdW single point of a molecule in the DFT code, with a search for lower electronic states, 2 runs (3 to 15 atoms): 18 to 36 s each on 8 vCPUs (AMD EPYC, Intel Xeon).", "HSE06-D3(BJ) single point of a molecule in the DFT code, with a search for lower electronic states, 2 runs (3 to 15 atoms): 21 to 34 s each on 8 vCPUs (AMD EPYC, Intel Xeon).", "ωB97M-V single point of a molecule in the DFT code, with a search for lower electronic states, 2 runs (3 to 15 atoms): 61 to 105 s each on 8 vCPUs (AMD EPYC, Intel Xeon).", "rev-vdW-DF2 single point, with a search for lower electronic states, 4 runs (114 to 129 atoms): 43 to 126 s each on 16 vCPUs (AMD EPYC, Intel Xeon).", "optB88-vdW single point, with a search for lower electronic states, 4 runs (114 to 129 atoms): 48 to 136 s each on 16 vCPUs (AMD EPYC, Intel Xeon).", "HSE06-D3(BJ) single point, with a search for lower electronic states (114 atoms): 12 s on one H200.", "ωB97M-V single point, with a search for lower electronic states (114 atoms): 25 s on one H200.", "HSE06-D3(BJ) single point, with a search for lower electronic states, 3 runs (126 to 129 atoms): 300 to 641 s each on 16 vCPUs (AMD EPYC, Intel Xeon).", "ωB97M-V single point, with a search for lower electronic states, 3 runs (126 to 129 atoms): 608 to 1,271 s each on 16 vCPUs (AMD EPYC, Intel Xeon).", "rev-vdW-DF2 single points on 2 structures in the DFT code, with a search for lower electronic states (129 atoms): 307 s on 16 vCPUs (Intel Xeon).", "optB88-vdW single points on 2 structures in the DFT code, with a search for lower electronic states (129 atoms): 248 s on 16 vCPUs (Intel Xeon).", "HSE06-D3(BJ) single points on 2 structures in the DFT code, with a search for lower electronic states (129 atoms): 407 s on 16 vCPUs (AMD EPYC).", "ωB97M-V single points on 2 structures in the DFT code, with a search for lower electronic states (129 atoms): 2,705 s on 16 vCPUs (Intel Xeon).", "r²SCAN+rVV10 force constants by finite differences in the DFT code, 5 runs (114 to 129 atoms): 342 to 1,572 s each on 16 vCPUs (AMD EPYC, Intel Xeon).", "r²SCAN+rVV10 force constants by finite differences in the DFT code (15 atoms): 478 s on 8 vCPUs (AMD EPYC)."]}